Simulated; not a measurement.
{"formula": "Sr2MgCu2", "space_group": "P4/mbm", "property": "Bader charges", "method": {"name": "r²SCAN, with Bader's analysis of the density", "program": "our DFT code", "known_error": "In our tests on over 100 crystals, our DFT code's and VASP's mean charges of an element differed by 0.01 e in the median, and by about 0.3 e at most, in perchlorates, where our DFT code's match a calculation with all the electrons."}, "notes": ["A Bader charge is not an oxidation state: in a salt it's usually smaller, and in an alloy it also counts how the atoms share the space.", "Our own script averages the atoms' charges, and gives any maximum of the density on a bond between two like atoms of a non-metal or metalloid to those atoms.", "Electrons between the atoms, as in an electride, count as an atom's unless the density has a maximum there."], "values": {"mean_charges_e": {"Sr": 1.24, "Mg": 0.23, "Cu": -1.36}, "mean_basin_volumes_Å3": {"Sr": 21.6, "Mg": 26.0, "Cu": 32.8}}, "structure": {"cell": {"a": 7.886, "c": 4.335}, "sites": [["Sr", "4g", 0.18, 0.68, 0], ["Mg", "2b", 0, 0, 0.5], ["Cu", "4h", 0.3901, 0.8901, 0.5]], "relaxed_in": "r²SCAN", "starting_structure": "a calculated one from the Alexandria database"}, "ground_state": {"method": "r²SCAN", "program": "our DFT code", "energy_above_hull_meV_per_atom": 80, "magnetic_order": "none"}, "notes_on_the_results": {"notes": ["The remaining notes are on the crystal's structure and ground state.", "Another structure of this formula, one from Alexandria in space group Immm, lies 9 meV per atom below the crystal."]}, "run_times": {"this_property": ["Our DFT code, r²SCAN single point with Bader charges (10 atoms, 350 k-points): 40 s on 4 vCPUs (Intel Xeon)."]}}